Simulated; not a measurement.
{"formula": "MgCr2Te4", "space_group": "Fd-3m", "property": "lattice thermal conductivity", "of": {"temperature_K": 600}, "method": {"name": "the phonons' Boltzmann equation with three-phonon, four-phonon and isotope scattering but none by spins, and wave-like tunnelling between branches, on forces from r²SCAN+rVV10", "program": "The DFT code, phono3py 4.13 and FourPhonon 1.3, with our own scripts for the force constants", "known_error": "In our test of r²SCAN near 300 K on 44 crystals that are bonded in three dimensions, it lay typically 13% above single crystals' measured values and 50% above polycrystals', and one in ten was off by a factor of 2. None of those was a metal or a magnet, or held hydrogen."}, "notes": ["The crystal is taken as perfectly ordered, and any mixing of its elements on one kind of site, as in a solid solution, would usually lower the conductivity, and greatly if their masses differ widely.", "The conductivity is a mean over directions, for the perfect lattice as it is at 0 K, whether or not that survives to this temperature.", "The forces are those of the ferromagnetic state that was calculated, at 0 K. Heat that the spins carry is left out, and so is their scattering of phonons. That scattering would lower the lattice's part, above all where the spins are disordered. In our test at 300 K, MnF₂, MnO and MnTe, and NiO and Fe₂O₃ with a U, came out at 0.7 to 1.4 times their measured conductivities, but Cr₂O₃ at 3.4 times.", "The strongest bonds set the cubic forces' share, which says little of a loosely held atom.", "The carriers' medians are weighted by the heat that each mode carries, and that of the free path needn't be the product of the other two. These medians follow whichever modes still carry the heat, so more scattering can raise them.", "Branches are counted from the lowest at each wavevector.", "The phonons' mesh has 729 wavevectors, and a listed mode's share of the heat is that of all its equivalent wavevectors together. The modes nearest Γ also stand for the longer waves that the mesh misses, so their shares, and those of the lowest frequencies, depend on the mesh.", "Tunnelling between branches is in the conductivity, and is left out of the shares of the heat and of the medians.", "The heat capacity and the diffusivity too are the vibrations' alone.", "Wavevectors q are in the reciprocal axes of the conventional cell.", "The values leave out spin–orbit coupling.", "The remaining notes are on the crystal's structure and ground state.", "Without a U, the gap in r²SCAN+rVV10 of a compound with moments on an open d shell can be several times too narrow.", "With spin–orbit coupling a gap in r²SCAN+rVV10 is usually too narrow, so it needn't be nearer the real one than the gap without.", "r²SCAN+rVV10 can choose the wrong magnetic order, or give one to a crystal that really has none."], "caution": "Some of these results are doubtful; see the notes after them.", "structure": {"origin_choice": 2, "cell": {"a": 11.572}, "sites": [["Mg", "8a", 0.125, 0.125, 0.125], ["Cr", "16d", 0.5, 0.5, 0.5], ["Te", "32e", 0.2626, 0.2626, 0.2626]], "relaxed_in": "r²SCAN+rVV10", "starting_structure": "a calculated one, made by putting other elements into a structure from the Materials Project or the Crystallography Open Database and relaxing it with the learned potential PET-OMat"}, "values": {"conductivity_W_per_m_K": 3.8, "isotopically_pure_conductivity_W_per_m_K": 3.9, "conductivity_in_100_nm_grains_W_per_m_K": 2.3, "frequency_below_which_heat_is_carried_in_100_nm_grains_cm-1": {"50%": 44, "90%": 87}, "percent_of_heat_by_the_lowest_three_branches_in_100_nm_grains": 65, "lattice_thermal_diffusivity_mm2_per_s": 2.6, "isochoric_heat_capacity_MJ_per_m3_K": 1.48, "heat_carriers": {"median_free_path_nm": 53, "median_speed_km_per_s": 1.9, "median_lifetime_ps": 25, "percent_of_heat_capacity_that_carries_half_the_heat": 1.2}, "frequency_below_which_heat_is_carried_cm-1": {"50%": 38, "90%": 79}, "percent_of_heat_by_frequency_cm-1": {"0 to 20": 12, "20 to 30": 25, "30 to 40": 23, "40 to 50": 11, "50 to 60": 6, "60 to 70": 5, "70 to 80": 9, "80 to 90": 5, "over 90": 5}, "percent_of_heat_by_branch": {"1": 22, "2": 30, "3": 25, "4": 0, "5": 4, "6": 7, "7 to 42": 12}, "modes_that_carry_the_most_heat": [{"branch": 3, "at": "q = (1/9, 1/9, 1/9)", "equivalent_wavevectors": 8, "frequency_cm-1": 23, "speed_km_per_s": 4.0, "lifetime_ps": 76, "percent_of_heat": 7.0}, {"branch": 3, "at": "q = (1/3, 1/9, 1/9)", "equivalent_wavevectors": 24, "frequency_cm-1": 40, "speed_km_per_s": 3.4, "lifetime_ps": 33, "percent_of_heat": 4.8}, {"branch": 3, "at": "q = (2/9, 2/9, 0)", "equivalent_wavevectors": 12, "frequency_cm-1": 35, "speed_km_per_s": 3.5, "lifetime_ps": 44, "percent_of_heat": 3.6}, {"branch": 2, "at": "q = (1/3, 1/9, 1/9)", "equivalent_wavevectors": 24, "frequency_cm-1": 22, "speed_km_per_s": 1.9, "lifetime_ps": 65, "percent_of_heat": 3.1}, {"branch": 2, "at": "q = (2/9, 2/9, 0)", "equivalent_wavevectors": 12, "frequency_cm-1": 20, "speed_km_per_s": 2.2, "lifetime_ps": 84, "percent_of_heat": 2.7}, {"branch": 1, "at": "q = (2/9, 0, 0)", "equivalent_wavevectors": 6, "frequency_cm-1": 14, "speed_km_per_s": 2.2, "lifetime_ps": 140, "percent_of_heat": 2.7}, {"branch": 2, "at": "q = (2/9, 0, 0)", "equivalent_wavevectors": 6, "frequency_cm-1": 14, "speed_km_per_s": 2.2, "lifetime_ps": 140, "percent_of_heat": 2.7}, {"branch": 3, "at": "q = (2/9, 0, 0)", "equivalent_wavevectors": 6, "frequency_cm-1": 23, "speed_km_per_s": 3.5, "lifetime_ps": 49, "percent_of_heat": 2.5}], "heat_capacity_weighted_anharmonic_linewidth_percent_of_frequency": 1.5, "cubic_forces_at_classical_thermal_displacements_percent_of_harmonic": 25, "four_phonon_percent_of_heat_carrying_phonons_scattering": 13, "tunnelling_percent_of_conductivity": 3}, "ground_state": {"method": "r²SCAN+rVV10", "program": "dft", "energy_above_hull_meV_per_atom": 16, "magnetic_order": "ferromagnetic"}, "notes_on_the_results": {"notes": ["The force constants were fitted to the forces in 44 randomly displaced supercells, without the long-range forces of Born charges, which couldn't be calculated.", "The conductivity would be 17% higher without four-phonon scattering, and 1% lower in the relaxation-time approximation.", "Our own correction for the longest sound waves, which phono3py's mesh samples poorly, gives 11% of the conductivity.", "The grains' walls are taken to scatter every phonon. The conductivity in grains includes 0.12 W/(m K) of tunnelling, which was calculated again with the walls' scattering added to the modes' widths.", "Tunnelling isn't calculated again for the mean values without four-phonon scattering and with one isotope of each element, but is held at 0.13 W/(m K).", "By the fitted force constants, the lowest optical mode at Γ is 64 cm⁻¹, with 84% of its kinetic energy on Te and 16% on Cr; and the lowest mode of the waves that double the cell, at L, is 35 cm⁻¹, moving the atoms mostly across the wavevector, with 82% of its kinetic energy on Te and 16% on Cr. Under 40 cm⁻¹ the fit can be off by tens of cm⁻¹, and can hide a weak instability. A mode can be low because its atoms are heavy, so these shares needn't show which atom is held most loosely.", "A separate calculation of its harmonic spectrum, by frozen waves, found no imaginary mode at its own wavevectors."]}, "run_times": {"this_property": ["Drawing of randomly displaced supercells: 1 s on 4 vCPUs (Intel Xeon).", "r²SCAN+rVV10 single point, 48 runs (spin-polarised): from 41 s (42 atoms, 18 k-points) to 2.5 min (70 atoms, 30 k-points) on 16 vCPUs (AMD EPYC), summing to 70 min.", "PBEsol+U single point, 13 runs (14 atoms, spin-polarised): from 6 s (16 k-points, light settings) to 21 s (6×6×6 k-mesh) on 4 vCPUs (AMD EPYC), summing to 2.8 min.", "PBEsol+U search for the lowest filling of the orbitals, 2 runs (14 atoms, 2×2×2 k-mesh, spin-polarised, light settings): 10 to 68 s each on 4 vCPUs (AMD EPYC).", "PBEsol+U relaxation (14 atoms, 5×5×5 k-mesh, spin-polarised, 5 steps): 11 s on 16 vCPUs (AMD EPYC).", "PBEsol+U single point with band energies, 2 runs (14 atoms, 6×6×6 k-mesh, spin-polarised): 15 s (bands at 29 k-points) and 29 s (bands at 84 k-points) on 16 vCPUs (AMD EPYC).", "PBEsol+U single point with band energies, 2 runs (14 atoms, 6×6×6 k-mesh, spin-polarised): 33 s (bands at 9 k-points) and 35 s (bands at 7 k-points) on 4 vCPUs (AMD EPYC).", "phono3py and FourPhonon, phonon Boltzmann transport with three-phonon scattering and randomly sampled four-phonon processes, after a fit of force constants to given forces (14 atoms, 729 three-phonon q-points): 3.0 min on 16 vCPUs (AMD EPYC).", "Together these used 20 vCPU-hours."]}}